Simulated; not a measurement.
{"material": "amorphous SiO₂/largely crystalline HfO₂ with an oxide layer of 50% Pm and 50% Sm, at 10.9×10¹⁴ cations/cm²", "family": "thinner and thicker dipole layers between amorphous silica and largely crystalline hafnia", "design": {"dopant": "Pm", "codopant": "Sm", "share": 50, "cations": 12}, "added_cations_1e14_per_cm2": {"Pm": 5.44, "Sm": 5.44}, "method": "Learned potentials made this structure. NEP89 quenched the two films, and PET-MAD relaxed them, and then, with every mass set to 25 u, melted the middle of the stack at 5000 K, held it at 3200 K for 4.5 ps, cooled it to 1400 K in 9 ps and then to 100 K, and relaxed it. r²SCAN in our DFT code at 500 eV (PAW, Γ point, dipole correction) then relaxed it for up to 12 steps, towards 0.12 eV/Å. Atoms tagged 0 stayed where the potentials put them, and those tagged 2 moved as one body. The undoped stacks' and crystalline oxides' values were calculated beforehand in our DFT code, with the same PAW files. A threshold shift is the vacuum step of a blank, which is the same stack with a layer of HfO₂, less this stack's. The learned potential is poor for open 4f shells, so it melted La in place of Pm, and only the DFT relaxation tells the two apart. There Pm is trivalent, with its 4f electrons held in the core, so their levels are left out of the gap. The learned potential is poor for open 4f shells, so it melted Y in place of Sm, and only the DFT relaxation tells the two apart. There Sm is trivalent, with its 4f electrons held in the core, so their levels are left out of the gap. The blank's layer has as many cations as this one. What HSE06 adds to the blank is taken from a blank with eight. No cell was tested for whether bonds still join the silica to the hafnia.", "check_against_measurements": "At this dose the method failed its check. With La, Al and Y, mean shifts from the blank were 0.37 V off, where predicting no shift gives 0.29, though the three came out in the measured order. From the stack with no layer, which wasn't the check's zero, they were 0.20 V off. The measured values were interpolated or scaled from other doses, and the other elements and quantities are unchecked at this one. No measured shift was compared for Pm. No measured shift was compared for Sm.", "limits": "There is no silicon channel, gate metal or fixed charge, and the layer was put at the interface by hand. The potentials have no explicit long-range electrostatics. PET-MAD's energies favour large dipoles more than r²SCAN's do, so it probably exaggerates differences between layers. The slab's free faces can set its gap. The melt's height is fixed by an assumed volume for each oxide, which the added thickness mostly repeats.", "note": "This is one small glass. Its step scatters from glass to glass by 0.6 to 1.2 V, depending on the layer, so only the mean of many is a prediction. A state's shares are as our DFT code divides it among the atoms, and another division would give other shares.", "caution": "Some of these results are doubtful; see the notes after them.", "zero_of_the_shifts": "The blank only adds HfO₂ to HfO₂, which should shift nothing, yet its vacuum step lies 0.41 ± 0.05 V from that of the stack with no layer, for an unknown cause. So the zero of these shifts is unsure by about that much, and those from the blank were mostly more negative than the measured ones.", "threshold_shift_of_all_cells_V": {"mean": -0.766, "standard_error": 0.071, "cells": 128, "mean_from_the_stack_with_no_layer": -0.356}, "r2SCAN": {"vacuum_step_hafnia_less_silica_eV": -0.389, "slab_gap_eV": 3.981, "highest_filled_state_shares": {"Si": 0.0, "O": 0.94, "Hf": 0.03, "Sm": 0.02, "Pm": 0.01}, "lowest_empty_state_shares": {"Si": 0.04, "O": 0.64, "Hf": 0.03, "Sm": 0.11, "Pm": 0.17}, "threshold_shift_V": -1.365, "largest_force_left_eV_per_angstrom": 0.117, "dopants": {"Pm": {"effective_coordination_number": 5.12, "oxygen_bond_angstrom": 2.348, "share_of_its_oxygens_on_Si": 0.21, "share_of_its_oxygens_on_Hf": 0.64}, "Sm": {"effective_coordination_number": 4.97, "oxygen_bond_angstrom": 2.29, "share_of_its_oxygens_on_Si": 0.52, "share_of_its_oxygens_on_Hf": 0.32}}, "Si_O_Si_bridges": 41, "oxygens_on_one_Si": 14, "O_O_bonds": 0}, "structure_from_the_learned_potentials": {"cell_angstrom": [10.5, 10.5, 31.0], "elements": "Si O O O O O O O O O Si O Si O O Si Si Si O O O O Si O O O O O Si O O Si O O O Si Si O O O O O O O O Si O Si O O Si Si Si O Si Si Si Si O O Si O O Si O O O Si O O Si O O O Hf Hf Hf O O Hf Hf O O O O Hf O O O Hf O O Hf O O O Hf O O Hf Hf Hf O Hf O O O O Hf O Hf O O O Hf Hf O O O O Hf O Hf O Hf O O O O Hf O O O O O O O Hf O O O O Hf Hf Sm O Pm Pm Sm Sm Pm Sm O Pm Pm O O O O O Sm Sm O O O O O O O O O O Pm O", "tags": "101111111000101100001001001001001111110001001000101111111000110011000111211211111111222211121212121221211221222221112122212122121222112111211222111111111111111111111111111111", "positions_angstrom": [[6.313, 3.946, 11.679], [1.604, 3.578, 8.694], [0.454, 2.2, 14.376], [1.944, 2.659, 11.179], [6.269, 4.975, 12.902], [8.392, 9.643, 9.822], [3.978, 1.993, 14.063], [5.812, 4.597, 10.285], [5.246, 9.303, 10.954], [5.848, 6.997, 9.057], [1.526, 3.075, 7.161], [8.261, 9.441, 5.43], [0.081, 1.044, 13.335], [1.726, 1.472, 7.096], [9.276, 8.411, 11.988], [9.163, 8.32, 10.419], [8.939, 3.014, 6.076], [4.393, 4.19, 7.103], [9.164, 0.213, 7.553], [5.529, 4.785, 6.045], [3.584, 0.716, 10.582], [5.599, 0.946, 6.259], [9.341, 0.075, 5.936], [10.17, 3.697, 10.584], [7.541, 5.536, 7.615], [2.897, 3.779, 6.498], [8.774, 1.206, 16.565], [0.413, 10.182, 5.674], [8.28, 0.438, 8.874], [0.194, 8.243, 9.833], [4.138, 5.215, 8.336], [7.196, 8.347, 6.062], [1.722, 5.215, 10.718], [8.672, 6.187, 14.23], [1.046, 0.264, 10.11], [2.087, 1.04, 11.068], [1.353, 9.265, 9.481], [5.507, 2.591, 12.057], [1.435, 9.415, 7.914], [3.192, 10.084, 6.026], [8.231, 4.339, 5.373], [9.599, 1.599, 12.187], [5.116, 2.912, 7.799], [6.744, 0.899, 8.589], [8.397, 6.99, 9.813], [7.1, 5.345, 6.055], [7.702, 2.66, 7.1], [7.386, 6.855, 8.558], [2.848, 8.845, 9.962], [7.171, 6.848, 5.375], [1.219, 3.808, 10.222], [4.914, 5.799, 9.64], [5.326, 9.24, 12.627], [8.866, 1.709, 9.684], [4.158, 9.83, 9.862], [9.086, 2.579, 10.989], [3.662, 0.054, 17.751], [1.708, 10.411, 6.657], [7.702, 8.119, 7.592], [9.097, 1.572, 5.284], [5.455, 1.752, 13.464], [3.217, 5.112, 12.947], [4.488, 10.1, 8.255], [6.295, 1.896, 7.397], [7.864, 3.441, 11.572], [6.401, 8.18, 13.247], [5.653, 8.899, 6.08], [4.717, 10.113, 6.645], [10.487, 3.394, 6.587], [1.832, 7.233, 12.367], [2.665, 6.056, 11.725], [3.985, 6.414, 10.811], [4.772, 6.029, 25.715], [6.438, 5.935, 22.114], [0.028, 6.35, 20.356], [6.21, 9.532, 24.189], [10.378, 2.436, 20.395], [5.41, 7.777, 20.41], [10.28, 9.357, 18.233], [7.706, 0.982, 21.644], [0.238, 9.646, 20.281], [6.551, 2.425, 17.684], [6.406, 2.553, 22.089], [3.64, 5.547, 20.692], [2.33, 6.031, 25.664], [0.96, 2.531, 24.183], [10.022, 9.531, 25.715], [5.096, 0.782, 23.897], [3.676, 2.636, 21.137], [5.181, 2.628, 19.67], [8.982, 2.615, 21.946], [10.345, 7.781, 23.901], [5.487, 9.744, 19.879], [5.097, 7.78, 23.902], [4.027, 9.95, 21.381], [10.346, 4.282, 23.899], [8.628, 8.044, 18.147], [2.33, 2.531, 25.657], [4.123, 9.022, 18.216], [8.876, 4.279, 25.292], [6.213, 2.531, 24.193], [7.638, 4.2, 21.489], [10.022, 6.03, 25.715], [7.369, 7.444, 21.192], [0.951, 4.356, 20.071], [5.096, 4.28, 23.901], [2.372, 0.778, 23.701], [9.247, 4.228, 16.64], [0.961, 6.032, 24.189], [2.33, 9.534, 25.662], [3.624, 4.278, 25.289], [7.581, 2.533, 25.671], [7.624, 4.276, 23.708], [6.862, 9.501, 21.738], [2.416, 4.297, 21.548], [8.601, 2.85, 17.804], [7.624, 0.786, 23.708], [1.229, 2.536, 22.054], [7.623, 7.78, 23.707], [4.771, 9.53, 25.713], [3.624, 0.779, 25.287], [2.701, 3.848, 15.741], [6.21, 6.029, 24.191], [8.897, 5.836, 21.389], [3.625, 7.779, 25.29], [7.581, 9.534, 25.662], [7.443, 6.791, 19.185], [2.374, 4.282, 23.703], [1.254, 9.666, 22.067], [8.875, 7.78, 25.291], [10.024, 2.529, 25.712], [10.345, 0.78, 23.897], [8.72, 3.538, 19.708], [9.296, 8.171, 20.466], [4.771, 2.528, 25.715], [1.276, 6.029, 22.042], [1.377, 0.856, 20.08], [2.65, 0.874, 21.598], [7.581, 6.032, 25.664], [9.314, 0.576, 20.477], [6.208, 4.274, 20.002], [2.373, 7.78, 23.707], [0.961, 9.531, 24.187], [8.876, 0.78, 25.292], [8.531, 8.192, 13.967], [6.475, 1.043, 20.061], [1.385, 4.389, 17.549], [3.233, 7.71, 21.568], [4.783, 3.032, 16.258], [1.767, 8.895, 13.615], [4.982, 6.311, 14.175], [2.336, 3.259, 13.786], [4.084, 3.608, 18.299], [6.831, 0.134, 16.513], [5.038, 5.93, 18.758], [10.193, 10.186, 14.104], [4.14, 0.815, 19.119], [5.825, 0.204, 13.149], [5.788, 5.015, 15.769], [6.452, 2.222, 14.652], [0.163, 0.137, 16.468], [1.811, 8.025, 17.695], [4.533, 0.698, 16.553], [3.937, 8.817, 13.343], [2.111, 10.495, 17.416], [1.276, 8.584, 15.643], [10.341, 6.58, 18.328], [8.311, 8.638, 16.234], [7.093, 9.398, 18.56], [1.454, 7.936, 19.99], [2.865, 6.185, 17.679], [1.592, 0.591, 12.599], [8.06, 4.239, 14.653], [0.046, 2.32, 18.295]]}, "structure_after_r2SCAN": {"cell_angstrom": [10.5, 10.5, 31.0], "elements": "Si O O O O O O O O O Si O Si O O Si Si Si O O O O Si O O O O O Si O O Si O O O Si Si O O O O O O O O Si O Si O O Si Si Si O Si Si Si Si O O Si O O Si O O O Si O O Si O O O Hf Hf Hf O O Hf Hf O O O O Hf O O O Hf O O Hf O O O Hf O O Hf Hf Hf O Hf O O O O Hf O Hf O O O Hf Hf O O O O Hf O Hf O Hf O O O O Hf O O O O O O O Hf O O O O Hf Hf Sm O Pm Pm Sm Sm Pm Sm O Pm Pm O O O O O Sm Sm O O O O O O O O O O Pm O", "tags": "101111111000101100001001001001001111110001001000101111111000110011000111211211111111222211121212121221211221222221112122212122121222112111211222111111111111111111111111111111", "positions_angstrom": [[6.323, 3.94, 11.626], [1.604, 3.578, 8.694], [0.39, 2.267, 14.346], [1.908, 2.658, 11.13], [6.328, 4.985, 12.831], [8.38, 9.652, 9.822], [3.962, 2.254, 14.069], [5.781, 4.595, 10.252], [5.249, 9.357, 10.934], [5.848, 6.997, 9.057], [1.526, 3.075, 7.161], [8.261, 9.441, 5.43], [0.068, 1.133, 13.27], [1.726, 1.472, 7.096], [9.385, 8.482, 11.951], [9.178, 8.33, 10.399], [8.939, 3.014, 6.076], [4.393, 4.19, 7.103], [9.164, 0.213, 7.553], [5.529, 4.785, 6.045], [3.552, 0.728, 10.555], [5.599, 0.946, 6.259], [9.341, 0.075, 5.936], [10.16, 3.784, 10.518], [7.541, 5.536, 7.615], [2.897, 3.779, 6.498], [8.801, 1.533, 16.522], [0.413, 10.182, 5.674], [8.28, 0.438, 8.874], [0.162, 8.208, 9.717], [4.138, 5.215, 8.336], [7.196, 8.347, 6.062], [1.81, 5.178, 10.752], [8.754, 6.218, 14.139], [1.023, 0.212, 10.141], [2.06, 1.052, 11.05], [1.344, 9.235, 9.478], [5.491, 2.61, 12.018], [1.435, 9.415, 7.914], [3.192, 10.084, 6.026], [8.231, 4.339, 5.373], [9.64, 1.663, 12.082], [5.116, 2.912, 7.799], [6.744, 0.899, 8.589], [8.376, 7.001, 9.826], [7.1, 5.345, 6.055], [7.702, 2.66, 7.1], [7.386, 6.855, 8.558], [2.853, 8.84, 9.94], [7.171, 6.848, 5.375], [1.224, 3.83, 10.21], [4.908, 5.81, 9.629], [5.299, 9.291, 12.597], [8.918, 1.733, 9.6], [4.141, 9.846, 9.851], [9.103, 2.628, 10.895], [3.804, 0.244, 17.645], [1.708, 10.411, 6.657], [7.702, 8.119, 7.592], [9.097, 1.572, 5.284], [5.412, 1.854, 13.471], [3.199, 5.453, 13.022], [4.488, 10.1, 8.255], [6.295, 1.896, 7.397], [7.842, 3.425, 11.436], [6.43, 8.266, 13.164], [5.653, 8.899, 6.08], [4.717, 10.113, 6.645], [10.487, 3.394, 6.587], [1.685, 7.368, 12.079], [2.651, 6.203, 11.671], [4.002, 6.477, 10.784], [4.925, 6.321, 25.656], [6.562, 6.206, 22.059], [0.14, 6.623, 20.34], [6.364, 9.824, 24.129], [10.484, 2.72, 20.35], [5.452, 8.056, 20.417], [10.343, 9.62, 18.207], [7.809, 1.265, 21.595], [0.313, 9.929, 20.223], [6.609, 2.663, 17.687], [6.53, 2.85, 22.028], [3.754, 5.895, 20.732], [2.483, 6.323, 25.605], [1.113, 2.823, 24.124], [10.175, 9.823, 25.656], [5.249, 1.074, 23.838], [3.769, 2.906, 21.092], [5.296, 2.899, 19.651], [9.103, 2.898, 21.888], [10.498, 8.073, 23.841], [5.557, 10.004, 19.84], [5.25, 8.072, 23.842], [4.077, 10.222, 21.294], [10.499, 4.574, 23.84], [8.666, 8.324, 18.147], [2.483, 2.824, 25.597], [4.248, 9.235, 18.174], [9.029, 4.572, 25.233], [6.366, 2.823, 24.134], [7.753, 4.497, 21.436], [10.175, 6.323, 25.656], [7.447, 7.736, 21.165], [1.081, 4.643, 20.01], [5.249, 4.572, 23.842], [2.525, 1.071, 23.642], [9.22, 4.498, 16.611], [1.114, 6.324, 24.13], [2.483, 9.827, 25.602], [3.777, 4.571, 25.23], [7.734, 2.826, 25.612], [7.777, 4.569, 23.649], [6.964, 9.783, 21.712], [2.547, 4.582, 21.501], [8.643, 3.122, 17.802], [7.777, 1.078, 23.649], [1.339, 2.826, 21.99], [7.776, 8.073, 23.648], [4.924, 9.822, 25.653], [3.777, 1.071, 25.227], [2.522, 3.978, 15.842], [6.363, 6.322, 24.132], [9.007, 6.138, 21.342], [3.778, 8.071, 25.231], [7.734, 9.826, 25.602], [7.462, 7.082, 19.138], [2.527, 4.575, 23.643], [1.36, 9.956, 22.004], [9.028, 8.072, 25.232], [10.177, 2.822, 25.653], [10.498, 1.072, 23.838], [8.837, 3.855, 19.675], [9.361, 8.451, 20.398], [4.924, 2.82, 25.656], [1.398, 6.32, 21.988], [1.466, 1.126, 20.002], [2.726, 1.155, 21.54], [7.734, 6.324, 25.604], [9.402, 0.866, 20.413], [6.314, 4.554, 19.955], [2.526, 8.073, 23.647], [1.114, 9.823, 24.128], [9.029, 1.072, 25.232], [8.588, 8.28, 13.995], [6.551, 1.295, 20.049], [1.257, 4.728, 17.573], [3.266, 8.035, 21.514], [4.737, 3.265, 16.28], [1.697, 8.93, 13.54], [5.1, 6.449, 13.928], [2.224, 3.513, 13.812], [4.195, 3.929, 18.356], [6.942, 0.401, 16.548], [5.043, 6.177, 18.876], [10.139, 10.299, 14.032], [4.262, 1.082, 18.975], [5.628, 0.267, 13.187], [5.849, 5.208, 15.619], [6.499, 2.309, 14.583], [0.204, 0.418, 16.373], [1.904, 8.244, 17.634], [4.693, 0.829, 16.433], [3.948, 8.694, 13.272], [2.265, 10.678, 17.247], [1.093, 8.639, 15.576], [10.435, 6.784, 18.305], [8.294, 8.923, 16.242], [7.183, 9.712, 18.538], [1.542, 8.218, 19.976], [2.949, 6.352, 17.717], [1.604, 0.672, 12.6], [7.884, 4.405, 14.765], [0.121, 2.644, 18.232]]}, "notes_on_the_results": {"known_limit": "Where our DFT code holds a lanthanide's 4f shell in the core, it uses pslibrary's PAW files with an added f projector. That projector was set by agreement with VASP, so a repeat in VASP isn't wholly independent. "}, "run_times": ["melt and quench of 2 cells with the learned potential PET-MAD, 64 runs (174 atoms): 3,325 to 5,804 s each on 4 vCPUs (AMD EPYC, Intel Xeon).", "r²SCAN relaxation in our DFT code, 128 runs (174 atoms): 193 to 1,130 s each on 16 vCPUs (AMD EPYC, Intel Xeon).", "HSE06 single point in our DFT code, 4 runs (174 atoms): 570 to 1,102 s each on 16 vCPUs (AMD EPYC, Intel Xeon)."]}